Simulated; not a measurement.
{"formula": "C7H18N2O6", "space_group": "P2_1", "property": "effective masses", "method": {"name": "r²SCAN+rVV10 without spin–orbit coupling or phonons, as the bare bands' conductivity masses, averaged over each edge's carriers at 300 K", "program": "The DFT code and BoltzTraP2 26.3.1"}, "notes": ["A carrier's mass is the harmonic mean over directions.", "The distance to the next band is the least at one k-point, among the states within 0.1 eV of the edge.", "A density-of-states mass gives the effective density of states at 300 K, and can lie under the conductivity mass where a band isn't parabolic.", "Values are capped at 50 mₑ. A heavier mass is only rough, and the interpolation's noise can make it far too light.", "Coordinates of k are in the reciprocal axes of the conventional cell.", "The remaining notes are on the crystal's structure and ground state.", "In a crystal of molecules, the gap in r²SCAN+rVV10 was typically 35 to 45% narrower than by G₀W₀ in our tests."], "caution": "Some of these results are doubtful; see the notes after them.", "structure": {"cell": {"a": 8.117, "b": 7.088, "c": 9.641, "beta": 103.27}, "sites": [["C", "2a", 0.1142, 0, 0.1558], ["C", "2a", 0.1323, 0.8254, 0.2482], ["C", "2a", 0.2042, 0.1974, 0.3676], ["C", "2a", 0.2208, 0.0245, 0.4613], ["C", "2a", 0.239, 0.3144, 0.1356], ["C", "2a", 0.3133, 0.5615, 0.6237], ["C", "2a", 0.3577, 0.4086, 0.7429], ["H", "2a", -0.0187, 0.9161, 0.3851], ["H", "2a", -0.0126, 0.0613, 0.1394], ["H", "2a", 0.0391, 0.7197, 0.2004], ["H", "2a", 0.0781, 0.2604, 0.347], ["H", "2a", 0.1275, 0.7496, 0.4564], ["H", "2a", 0.1186, 0.3876, 0.1239], ["H", "2a", 0.1409, 0.9678, 0.0524], ["H", "2a", 0.1873, 0.0588, 0.5614], ["H", "2a", 0.2096, 0.0471, 0.8021], ["H", "2a", 0.2278, 0.8412, 0.8629], ["H", "2a", 0.2592, 0.766, 0.2622], ["H", "2a", 0.2583, 0.2697, 0.0323], ["H", "2a", 0.2984, 0.3016, 0.4155], ["H", "2a", 0.3431, 0.4048, 0.1879], ["H", "2a", 0.3495, 0.9693, 0.4845], ["H", "2a", 0.3591, 0.0864, 0.2438], ["H", "2a", 0.422, 0.5923, 0.9488], ["H", "2a", 0.4144, 0.7547, 0.057], ["O", "2a", 0.1456, 0.9345, 0.814], ["O", "2a", 0.1595, 0.5674, 0.5567], ["O", "2a", 0.2485, 0.2889, 0.7512], ["O", "2a", 0.3439, 0.672, 0.9845], ["O", "2a", 0.4294, 0.6631, 0.6025], ["O", "2a", 0.5042, 0.4225, 0.8243], ["N", "2a", 0.1057, 0.8724, 0.391], ["N", "2a", 0.238, 0.1458, 0.2265]], "relaxed_in": "r²SCAN+rVV10", "starting_structure": "a measured one from the Crystallography Open Database"}, "values": {"electron_mass_mₑ": 44, "electron_masses_by_direction_mₑ": {"at 4° from c": 27, "along b": 45, "at 4° from the normal to the bc plane": "over 50"}, "electron_density_of_states_mass_mₑ": 17, "effective_density_of_conduction_states_at_300_K_per_cm3": 1.8e+21, "conduction_bottom_at": "zone-boundary point k = (0.5, 0, −0.5)", "distance_to_the_next_conduction_band_eV": 0.0, "hole_mass_mₑ": "over 50", "hole_masses_by_direction_mₑ": {"at 4° from a": 48, "along b": 50, "at 4° from the normal to the ab plane": "over 50"}, "hole_density_of_states_mass_mₑ": 19, "effective_density_of_valence_states_at_300_K_per_cm3": 2.1e+21, "valence_top_at": "Γ", "distance_to_the_next_valence_band_eV": 0.0}, "ground_state": {"method": "r²SCAN+rVV10", "program": "dft", "energy_above_hull_meV_per_atom": 115, "magnetic_order": "none"}, "notes_on_the_results": {"notes": ["Electrons, whose edge lies at the zone-boundary point k = (0.5, 0, −0.5): 27.4 mₑ at 4° from c, 44.9 along b and 120 at 4° from the normal to the bc plane, with a harmonic mean of 44.5. Their density-of-states mass, with all bands and valleys, is 17.1 mₑ. At the edge's own wavevector, the next band lies 0.08 eV higher. Among the states within 0.1 eV of the edge, that vertical distance falls to zero.", "Holes, whose edge lies at Γ: 48.1 mₑ at 4° from a, 49.9 along b and 70 at 4° from the normal to the ab plane, with a harmonic mean of 55. Their density-of-states mass, with all bands and valleys, is 18.9 mₑ. At the edge's own wavevector, the next band lies 0.08 eV lower. Among the states within 0.1 eV of the edge, that vertical distance falls to zero.", "A check of the slopes at some points suggests that the interpolation makes the electrons about 11% too heavy."], "on_the_method": {"known_error": "We have no test on crystals of molecules or on bands as narrow as its electrons' and holes', whose masses depend strongly on the functional, and whose real carriers often hop as small polarons."}}, "run_times": {"this_property": ["r²SCAN+rVV10 single point with band energies, 5 runs (66 atoms, 18 k-points): from 15 s (bands at 1 k-point) to 2.9 min (bands at 320 k-points) on 16 vCPUs (Intel Xeon), summing to 7.1 min.", "BoltzTraP2, band interpolation and Boltzmann transport (66 atoms, 6 bands, 68 irreducible k-points): 3 s on 4 vCPUs (AMD EPYC).", "Together these used 1.9 vCPU-hours."]}}